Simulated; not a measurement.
{"formula": "Tl2Zn2CrSe4", "space_group": "C2/m", "property": "magnetic ground state among collinear orders", "method": {"name": "r²SCAN+rVV10", "program": "dft", "known_error": "On insulators without a U in our tests, it told rightly whether a magnet has a net moment or is an antiferromagnet in 124 of 135, missed measured ordered moments by 0.4 μB on average, and gave an order to 9 of 22 that really have none. Its competing phases and elements may have used any of our builds. Put on one zero, their energies agreed within 0.13 meV per atom in nine of ten, but about one magnetic run in fifty ended in another state."}, "notes": ["The moments are spins alone, and a site's is that within a sphere whose radius is about 0.4 of its atom's shortest bond.", "A label such as Se2 counts that element's sites, in the structure's order.", "The values with spin–orbit coupling rest on a further run, with no atom moved and the spins started along c. All the others leave it out.", "Without a U, the gap in r²SCAN+rVV10 of a compound with moments on an open d shell can be several times too narrow.", "With spin–orbit coupling a gap in r²SCAN+rVV10 is usually too narrow, so it needn't be nearer the real one than the gap without."], "caution": "Some of these results are doubtful; see the notes after them.", "structure": {"cell": {"a": 15.843, "b": 3.862, "c": 7.486, "beta": 107.36}, "sites": [["Tl", "4i", 0.1218, 0, 0.5333], ["Zn", "4i", 0.3285, 0, 0.0114], ["Cr", "2a", 0, 0, 0], ["Se", "4i", 0.2165, 0, 0.1984], ["Se", "4i", 0.4797, 0, 0.2138]], "relaxed_in": "r²SCAN+rVV10", "starting_structure": "a calculated one from the Alexandria database"}, "values": {"magnetic_order": "antiferromagnetic", "kind_of_order_is_decided_in_this_method": true, "net_moment_μB_per_formula_unit": 0.0, "site_moments_μB": {"Cr": [3.56, -3.56], "Se2": [0.05, -0.05]}, "with_spin_orbit": {"sizes_of_spin_moments_μB": {"Cr": 3.56}}, "without_it_on_the_same_k_points": {"sizes_of_spin_moments_μB": {"Cr": 3.56}}, "list_of_orders": [{"order": "the ground state's order (spins opposed in none of the Cr–Cr pairs at 3.86 Å, all at 7.49 Å and all at 8.15 Å)", "energy_meV_per_magnetic_atom": -2.6}, {"order": "spins opposed in none of the Cr–Cr pairs at 3.86 Å, none at 7.49 Å and all at 8.15 Å", "energy_meV_per_magnetic_atom": -0.2}, {"order": "parallel spins", "energy_meV_per_magnetic_atom": 0}, {"order": "spins opposed in none of the Cr–Cr pairs at 3.86 Å, all at 7.49 Å and none at 8.15 Å", "energy_meV_per_magnetic_atom": 2.0}, {"order": "spins opposed in all of the Cr–Cr pairs at 3.86 Å, all at 7.49 Å and half at 8.15 Å", "energy_meV_per_magnetic_atom": 14.7}]}, "ground_state": {"method": "r²SCAN+rVV10", "program": "dft", "energy_above_hull_meV_per_atom": 55}, "notes_on_the_results": {"notes": ["By their coarse meshes of k-points, the list's energies can be several meV off.", "Spins are parallel out to 3.86 Å, and opposed in all of the Cr–Cr pairs at 7.49 Å and in none at 7.72 Å.", "This is the lowest state found from seven collinear starts. The list's distances and energies, per Cr, are from rougher runs with fewer k-points, on the structure relaxed from parallel spins. With the full k-points, and relaxed only where that promised a gain, this state lies 2.2 meV per Cr below parallel spins. Relaxing this order promised next to no gain, so its structure is the one to which the parallel start relaxed. The list leaves out further states, from +5.2 up."]}}